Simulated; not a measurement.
{"formula": "ZrVO4", "space_group": "P2/c", "property": "a calculation that gave no result", "of": {"calculation": "a core-hole calculation", "settings": {"element": "V", "functional": "hse06"}}, "method": {"name": "a core-hole calculation in HSE06, for the crystal as relaxed in r²SCAN+U (U = 1 eV on V)", "program": "dft"}, "notes": ["The remaining notes are on the crystal's structure and ground state.", "r²SCAN+U can choose the wrong magnetic order, or give one to a crystal that really has none.", "A U can give moments to a compound with one d electron that really has none, as it does the metal SrVO₃, and VO₂, whose ions really pair."], "structure": {"cell": {"a": 4.865, "b": 5.153, "c": 5.022, "beta": 97}, "sites": [["Zr", "2e", 0, 0.2387, 0.25], ["V", "2f", 0.5, 0.6963, 0.25], ["O", "4g", 0.2377, 0.0811, 0.5958], ["O", "4g", 0.2548, 0.4345, 0.9836]], "relaxed_in": "r²SCAN+U (U = 1 eV on V)", "starting_structure": "a calculated one from the Alexandria database"}, "ground_state": {"method": "r²SCAN+U", "program": "dft", "energy_above_hull_meV_per_atom": 5, "magnetic_order": "antiferromagnetic"}, "notes_on_the_results": {"notes": ["The DFT code gave no binding energy, since with the hole the supercell's moments or occupations changed by more than it allows for a hole."]}, "run_times": {"this_calculation": ["HSE06 single point (24 atoms, 32 k-points, spin-polarised): 4.6 min on 16 vCPUs (AMD EPYC).", "PBEsol+U DFPT permittivity and Born charges with their ground state (24 atoms, 80 k-points, further k-points of its own for the field's response, spin-polarised): 80 s on 16 vCPUs (AMD EPYC).", "pydefect, image-charge correction: 2 s on 4 vCPUs (AMD EPYC).", "HSE06 ΔSCF core-level binding energy from a ground state and a core-hole run, with its final state rejected (96 atoms, 8 k-points, spin-polarised): 5.5 h on 32 vCPUs (AMD EPYC).", "Together these used 178 vCPU-hours."]}}